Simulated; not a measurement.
{"formula": "LiC12", "space_group": "P6/mmm", "property": "orbital make-up of the electronic states", "method": {"name": "r²SCAN+rVV10, with Löwdin's projections of the states", "program": "our DFT code", "known_error": "In our tests on 61 crystals, our DFT code and VASP agreed within 0.05 eV on a centre and 1 point on a share nine times in ten, but another choice of orbitals often changes a share by 10 to 60% of itself, and typically moves a centre by 0.1 eV, or by 0.3 for an early metal's d and 0.7 for a metal's p."}, "notes": ["Our DFT code projects the states on free atoms' orbitals, made orthogonal by Löwdin's method, and our own script averages over energy, so counts and shares are approximate.", "A shell's centre is the mean energy of the middle 80% of its filled states, over all its element's atoms, and its marks are the means around their 10% and 90% points. Its count includes its share of the bonds, so a formally empty shell has one too.", "Energies are from the Fermi level, and states are counted down to −17 eV. A shell may have gaps between its marks, so its centre is a mean and needn't be a level. Weight in a distant band can pull a mark far out, and the centre too.", "Densities of states are of both spins, and are converged to about 5%, except beside narrow peaks and in dips. Those at the Fermi level are averaged over about 0.1 eV, so beside a steep edge they take in its tail.", "The rest of the states lies in shells that aren't named, such as most elements' outer s, or in no orbital, as between the atoms. Most metals' empty p shells aren't projected on, so their neighbours' counts and shares take in part of that weight."], "structure": {"cell": {"a": 4.278, "c": 6.946}, "sites": [["Li", "1a", 0, 0, 0], ["C", "12n", 0.3332, 0, 0.2666]], "relaxed_in": "r²SCAN+rVV10", "starting_structure": "a calculated one from the Materials Project"}, "values": {"filled_shells": {"C 2p": {"electrons_per_atom": 2.9, "centre_eV": -7.9, "lower_mark_eV": -13.6, "upper_mark_eV": -3.6}}, "states_at_the_fermi_level_per_eV_per_atom": 0.13, "mean_states_per_eV_per_atom_in_ranges_from_the_fermi_level": {"−1.5 to 0 eV": 0.053, "−0.3 to 0 eV": 0.13, "0 to 0.3 eV": 0.14, "0 to 1.5 eV": 0.14}, "shares_at_the_fermi_level_percent": {"C 2p": 95, "the rest": 5}, "states_at_the_fermi_level_per_eV_per_atom_of_its_element": {"C 2p": 0.13}}, "ground_state": {"method": "r²SCAN+rVV10", "program": "our DFT code", "energy_above_hull_meV_per_atom": 0, "magnetic_order": "none"}, "notes_on_the_results": {"notes": ["Within 1.5 eV of the Fermi level the density of states, per eV and atom and averaged over about 0.1 eV, is highest (0.16) at +1.20 eV. Within 1.5 eV of the Fermi level it is lowest (0.007) at −1.30 eV."]}, "run_times": {"this_property": ["Our DFT code, r²SCAN+rVV10 single point with density of states (13 atoms, 500 k-points, 3,240-point k-mesh for the density of states): 10 s on 16 vCPUs (AMD EPYC)."]}}